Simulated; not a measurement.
{"formula": "NaBa3PdO6", "space_group": "R-3c", "property": "phonon spectrum", "method": {"name": "harmonic phonons by finite displacements in r²SCAN", "program": "The DFT code for the forces and phonopy 4.13 for the interpolation, with our own scripts for the force constants and sums", "known_error": "In our tests on crystals that r²SCAN makes magnetic metals, the highest optical frequency at Γ, without any longitudinal shift, was typically 4% from the measured one and at worst 19% (12 crystals), but it gave a stable ferromagnet (hcp Co) a large imaginary mode in two programs."}, "notes": ["The force constants are from frozen waves at 4 distinct wavevectors, on a superlattice that is at least 14 Å across.", "The electrons are smeared by 0.15 eV, which weakens any anomaly that comes from the Fermi surface.", "The sums over the modes are given whether or not the crystal survives to each temperature, and leave out anharmonicity, thermal expansion, the electrons' part and the spins' part.", "The k-points can move a metal's low modes far: in our tests a denser mesh raised one by half in one metal, and made a large imaginary one real in another.", "The spectrum is that of this magnetic state, and weak moments that the real metal lacks could hide an instability.", "An instability that the Fermi surface causes between the calculated wavevectors could be missed, as could a weak one to a uniform strain.", "The Debye temperature is that of a Debye spectrum with the same mean frequency, and can lie far from the usual one, which rests on the sound waves.", "The dispersion's lines are in the reciprocal axes of the conventional cell, and run from Γ up to the wave that doubles the primitive cell. A point with * is interpolated, which is least sure for the lowest branches, and can make a real mode imaginary.", "Wavevectors q are in the reciprocal axes of the conventional cell.", "The remaining notes are on the crystal's structure and ground state.", "Without a U, r²SCAN can turn an insulating oxide or halide with moments into a metal.", "r²SCAN can give a metal moments that are too large, or that the real one lacks, and can choose the wrong order."], "caution": "Some of these results are doubtful; see the notes after them.", "values": {"has_imaginary_modes": false, "highest_frequency_cm-1": 549, "optical_frequencies_at_gamma_cm-1": [82, 82, 86, 87, 89, 91, 91, 101, 101, 115, 117, 117, 127, 127, 128, 131, 154, 154, 157, 167, 167, 174, 174, 184, 195, 195, 202, 215, 215, 234, 236, 236, 254, 262, 287, 315, 315, 324, 324, 324, 324, 340, 340, 345, 345, 346, 373, 377, 377, 382, 417, 420, 420, 456, 456, 456, 463, 467, 467, 492, 497, 497, 541], "frequencies_at_zone_boundary_cm-1": {"q = (1/2, 0, 1/2)": [59, 59, 62, 62, 83, 83, 88, 88, 96, 96, 101, 101, 109, 109, 117, 117, 123, 123, 141, 141, 162, 162, 164, 164, 185, 185, 186, 186, 190, 190, 224, 224, 228, 228, 246, 246, 276, 276, 314, 314, 319, 319, 331, 331, 336, 336, 353, 353, 358, 358, 376, 376, 393, 393, 424, 424, 444, 444, 457, 457, 478, 478, 485, 485, 537, 537], "q = (0, 1/2, 1)": [63, 66, 71, 77, 81, 81, 83, 89, 92, 93, 96, 107, 109, 110, 113, 114, 125, 125, 132, 159, 159, 165, 166, 169, 176, 180, 184, 192, 194, 196, 207, 213, 232, 235, 245, 254, 272, 284, 308, 315, 318, 324, 332, 333, 335, 340, 352, 354, 355, 359, 367, 381, 384, 394, 403, 421, 425, 451, 461, 466, 480, 489, 490, 491, 529, 549], "q = (0, 0, 3/2)": [76, 76, 79, 79, 79, 79, 97, 97, 97, 97, 104, 104, 104, 104, 114, 114, 124, 124, 147, 147, 161, 161, 161, 161, 182, 182, 186, 186, 186, 186, 225, 225, 225, 225, 247, 247, 283, 283, 317, 317, 317, 317, 330, 330, 330, 330, 360, 360, 360, 360, 361, 361, 393, 393, 420, 420, 420, 420, 458, 458, 504, 504, 517, 517, 517, 517]}, "dispersion_cm-1": {"(ζ, 0, 0)": {"ζ = 0": [0, 0, 0, 82, 82, 86, 87, 89, 91, 91, 101, 101, 115, 117, 117, 127, 127, 128, 131, 154, 154, 157, 167, 167, 174, 174, 184, 195, 195, 202, 215, 215, 234, 236, 236, 254, 262, 287, 315, 315, 324, 324, 324, 324, 340, 340, 345, 345, 346, 373, 377, 377, 382, 417, 420, 420, 456, 456, 456, 463, 467, 467, 492, 497, 497, 541], "ζ = 3/4*": [63, 65, 69, 76, 82, 83, 87, 88, 95, 96, 103, 103, 109, 110, 115, 119, 122, 122, 129, 159, 162, 162, 166, 168, 178, 180, 182, 192, 194, 195, 209, 213, 235, 235, 242, 254, 274, 285, 310, 314, 318, 323, 326, 331, 332, 343, 349, 354, 358, 362, 368, 378, 385, 393, 408, 418, 436, 439, 464, 468, 478, 478, 492, 509, 526, 542], "ζ = 3/2": [63, 66, 71, 77, 81, 81, 83, 89, 92, 93, 96, 107, 109, 110, 113, 114, 125, 125, 132, 159, 159, 165, 166, 169, 176, 180, 184, 192, 194, 196, 207, 213, 232, 235, 245, 254, 272, 284, 308, 315, 318, 324, 332, 333, 335, 340, 352, 354, 355, 359, 367, 381, 384, 394, 403, 421, 425, 451, 461, 466, 480, 489, 490, 491, 529, 549]}, "(ζ, ζ, 0)": {"ζ = 0": [0, 0, 0, 82, 82, 86, 87, 89, 91, 91, 101, 101, 115, 117, 117, 127, 127, 128, 131, 154, 154, 157, 167, 167, 174, 174, 184, 195, 195, 202, 215, 215, 234, 236, 236, 254, 262, 287, 315, 315, 324, 324, 324, 324, 340, 340, 345, 345, 346, 373, 377, 377, 382, 417, 420, 420, 456, 456, 456, 463, 467, 467, 492, 497, 497, 541], "ζ = 1/3*": [53, 57, 72, 75, 81, 82, 87, 90, 93, 94, 102, 105, 109, 110, 111, 114, 125, 127, 128, 160, 161, 164, 164, 167, 175, 182, 185, 191, 194, 195, 209, 214, 233, 235, 242, 254, 276, 279, 310, 317, 318, 324, 330, 331, 334, 343, 345, 352, 362, 363, 365, 381, 383, 397, 407, 423, 431, 446, 460, 475, 476, 484, 485, 493, 523, 548], "ζ = 1/2": [63, 66, 71, 77, 81, 81, 83, 89, 92, 93, 96, 107, 109, 110, 113, 114, 125, 125, 132, 159, 159, 165, 166, 169, 176, 180, 184, 192, 194, 196, 207, 213, 232, 235, 245, 254, 272, 284, 308, 315, 318, 324, 332, 333, 335, 340, 352, 354, 355, 359, 367, 381, 384, 394, 403, 421, 425, 451, 461, 466, 480, 489, 490, 491, 529, 549]}, "(0, 0, ζ)": {"ζ = 0": [0, 0, 0, 82, 82, 86, 87, 89, 91, 91, 101, 101, 115, 117, 117, 127, 127, 128, 131, 154, 154, 157, 167, 167, 174, 174, 184, 195, 195, 202, 215, 215, 234, 236, 236, 254, 262, 287, 315, 315, 324, 324, 324, 324, 340, 340, 345, 345, 346, 373, 377, 377, 382, 417, 420, 420, 456, 456, 456, 463, 467, 467, 492, 497, 497, 541], "ζ = 3/4*": [53, 53, 73, 78, 78, 85, 87, 87, 87, 94, 94, 109, 112, 116, 116, 120, 122, 122, 137, 157, 157, 163, 163, 163, 178, 183, 183, 189, 189, 197, 215, 215, 236, 236, 238, 252, 269, 289, 312, 312, 317, 317, 331, 331, 337, 337, 351, 351, 356, 369, 369, 372, 391, 393, 418, 418, 447, 447, 461, 462, 470, 470, 481, 524, 524, 535], "ζ = 3/2": [76, 76, 79, 79, 79, 79, 97, 97, 97, 97, 104, 104, 104, 104, 114, 114, 124, 124, 147, 147, 161, 161, 161, 161, 182, 182, 186, 186, 186, 186, 225, 225, 225, 225, 247, 247, 283, 283, 317, 317, 317, 317, 330, 330, 330, 330, 360, 360, 360, 360, 361, 361, 393, 393, 420, 420, 420, 420, 458, 458, 504, 504, 517, 517, 517, 517]}}, "density_of_states": {"bin_width_cm-1": 40, "percent_of_modes": [0, 6, 18, 7, 14, 7, 4, 6, 12, 7, 5, 6, 5, 3]}, "mean_frequency_cm-1": 256, "mean_frequency_by_element_cm-1": {"Na": 206, "Ba": 104, "Pd": 249, "O": 342}, "debye_temperature_of_the_mean_frequency_K": 491, "widest_gap_cm-1": 19, "branch_groups": [{"branches": 36, "range_cm-1": [0, 254], "kinetic_energy_percent": {"Ba": 50, "O": 23, "Na": 16, "Pd": 11}}, {"branches": 2, "range_cm-1": [262, 289], "kinetic_energy_percent": {"O": 100}}, {"branches": 28, "range_cm-1": [308, 549], "kinetic_energy_percent": {"O": 92}}], "zero_point_energy_meV_per_atom": 47.6, "vibrational_free_energy_meV_per_atom": {"50 K": 47, "100 K": 45, "200 K": 31, "298 K": 9, "600 K": -100, "1000 K": -303}, "vibrational_entropy_J_per_K_mol_atoms": {"50 K": 2.3, "100 K": 7.7, "200 K": 18.0, "298 K": 26.1, "600 K": 42.1, "1000 K": 54.5}, "isochoric_heat_capacity_J_per_K_mol_atoms": {"50 K": 4.9, "100 K": 11.1, "200 K": 18.5, "298 K": 21.5, "600 K": 24.0, "1000 K": 24.6}, "isochoric_specific_heat_at_298_K_J_per_g_K": 0.371, "mean_on_site_force_constant_N_per_m": {"Na": 60, "Ba": 98, "Pd": 530, "O": 121}, "rms_displacement_along_one_axis_at_298_K_Å": {"Na": 0.102, "Ba": 0.083, "Pd": 0.063, "O": 0.091}, "rms_displacement_along_one_axis_at_0_K_Å": {"Na": 0.062, "Ba": 0.036, "Pd": 0.031, "O": 0.06}, "rms_displacement_by_axis_at_298_K_Å": {"Na": {"c": 0.09, "perpendicular to c": 0.107}, "Ba": {"c": 0.085, "perpendicular to c": 0.083}, "Pd": {"c": 0.063, "perpendicular to c": 0.063}, "O": {"c": 0.088, "perpendicular to c": 0.092}}}, "structure": {"cell": {"a": 10.096, "c": 11.913}, "sites": [["Na", "6a", 0, 0, 0.25], ["Ba", "18e", 0.3592, 0, 0.25], ["Pd", "6b", 0, 0, 0], ["O", "36f", 0.018, 0.1695, 0.4001]], "relaxed_in": "r²SCAN", "starting_structure": "a calculated one from the Open Quantum Materials Database"}, "ground_state": {"method": "r²SCAN", "program": "dft", "energy_above_hull_meV_per_atom": 0, "magnetic_order": "ferromagnetic"}, "notes_on_the_results": {"notes": ["The zone's boundary is listed only where a wave doubles the cell. The softest mode there has 80% of its kinetic energy on Ba. Ba moves furthest.", "It's calculated as a metal, without LO–TO splitting, so if the real crystal has a gap, the top of each band of modes may be too low.", "The forces are those of its calculated ferromagnetic order at 0 K.", "The remaining notes are on the crystal's structure and ground state.", "The Pd ions lie on a symmetry axis and, by a rough count from the net moment, may have their d level partly filled. Uniform strains that split it led to no clearly lower state, but no run started from a Jahn–Teller distortion that alternates from ion to ion. So r²SCAN could have missed a gap that needs such a distortion, or an order of the orbitals or charges.", "The ground state's Fermi level lies about 0.2 eV below a gap of about 2.1 eV, with 2 holes between them for every 22 atoms."]}, "run_times": {"this_property": ["r²SCAN single point, 57 runs (spin-polarised): from 30 s (22 atoms, 128 k-points) to 5.7 min (44 atoms, 64 k-points) on 16 vCPUs (Intel Xeon), summing to 2.4 h.", "phonopy, phonon spectrum and thermal properties from given force constants (22 atoms): 2 s on 4 vCPUs (AMD EPYC).", "phonopy, phonon density of states from given force constants (22 atoms): 2 s on 4 vCPUs (AMD EPYC).", "phonopy, phonon dispersion from given force constants (22 atoms): 2 s on 4 vCPUs (AMD EPYC).", "Together these used 39 vCPU-hours."]}}